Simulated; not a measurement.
{"formula": "CoIr2", "space_group": "P-3m1", "property": "Mössbauer parameters", "of": {"nucleus": "193Ir"}, "method": {"name": "r²SCAN", "program": "dft", "known_error": "These runs use the DFT code's usual PAW data, as the ground state did."}, "notes": ["The hyperfine field rests on the calculated magnetic order, leaves out its orbital and dipolar parts, which can be as large, and isn't given as a value. It has hardly been tested at this nucleus, and may be several times off.", "Spin–orbit coupling is left out, which can move the gradients at and beside Ir. In our tests it moved some heavy elements' by next to nothing, and Bi's in Bi₂Se₃ by over half.", "The gradients are those of the magnetic state, whose order, uneven filling of the orbitals or slight distortion can give a site a gradient or an asymmetry that the structure's symmetry forbids.", "The remaining notes are on the crystal's structure and ground state.", "r²SCAN puts the magnetic metals Cr, Fe and Co too low in energy beside many of their compounds, so one that has been made can seem unstable, most of all where that element is among its competing phases.", "r²SCAN can give a metal moments that are too large, or that the real one lacks, and can choose the wrong order."], "values": {"sites": {"Ir": {"isomer_shift_mm_per_s": 0.42, "quadrupole_splitting_mm_per_s": 0.4, "Vzz_1e21_V_per_m2": 2.61, "asymmetry": 0, "Vzz_axis": "along c", "contact_hyperfine_field_T": null}}}, "structure": {"cell": {"a": 2.677, "c": 6.416}, "sites": [["Co", "1a", 0, 0, 0], ["Ir", "2d", "1/3", "2/3", 0.3224]], "relaxed_in": "r²SCAN", "starting_structure": "a calculated one from the Alexandria database"}, "ground_state": {"method": "r²SCAN", "program": "dft", "energy_above_hull_meV_per_atom": 38, "magnetic_order": "antiferromagnetic"}, "notes_on_the_results": {"notes": ["The parameters are for atoms at rest. Velocities are for the γ ray of 73 keV. The splitting has the sign of eQVzz, for the ground level's tabulated quadrupole moment Q of +751 mb (Stone, IAEA, INDC(NDS)-0833, 2021).", "At Ir, a coarser mesh of k-points changes the quadrupole splitting by 0.02 mm/s.", "At Ir the calculation gives a contact hyperfine field of size 20.8 T.", "By Löwdin's projections in the DFT code, Ir's d orbitals hold 7.93 electrons, and dxy + dx²−y² − (dxz + dyz)/2 − dz² is −0.13, with z along the axis of Vzz. These counts move charge from anions to cations, so they compare only between sites with like neighbours, and to about 0.03 electron. A positive imbalance makes Vzz more positive, but uneven p orbitals, which aren't counted, often outweigh it.", "The isomer shift is against Ir metal, from the density at the nucleus by a straight line that is fitted to the measured shifts of 7 sites. So few sites make the known error itself unsure, and five of them are complex ions, which we calculated in salts of our own choice."]}, "run_times": {"this_property": ["r²SCAN single point with electric field gradients (6 atoms, 6,300 k-points, spin-polarised): 45 s on 16 vCPUs (Intel Xeon).", "r²SCAN single point with electric field gradients on a coarser k-mesh as a check (6 atoms, 2,304 k-points, spin-polarised): 2.6 min on 4 vCPUs (Intel Xeon).", "r²SCAN single point (6 atoms, 1,296 k-points, spin-polarised): 44 s on 4 vCPUs (AMD EPYC).", "Together these used 25 vCPU-minutes."]}}